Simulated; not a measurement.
{"formula": "KDyS2", "space_group": "R-3m", "property": "point defect", "of": {"defect": "P on S's site"}, "method": {"name": "r²SCAN+rVV10 supercell at one k-point, searched from several starting structures in PBEsol, corrected for its size, and set against HSE06's band edges", "program": "VASP 6.6.1, with our DFT code for the band edges and the permittivity, and pydefect 0.10.1 for the correction", "known_error": "Twenty-four acceptors' levels were 0.26 eV from measured ones on average, and mostly too deep; formation energies were 0.5 eV off for Schottky and Frenkel pairs, nearly all in halides, and a like calculation of neutral oxygen vacancies was 0.8 eV off."}, "notes": ["Charges from +3 to −1 were calculated, in a supercell of 48 atoms whose images lie 11.1 Å apart. There, at one mean-value k-point, away from Γ, VASP relaxed 18 defect structures with PBEsol, and then, with r²SCAN+rVV10, the best at each charge that the defect held. A relaxation stops, often at its first step in the second functional, once it is predicted to gain under 4 meV more in the first or 8 meV in the second, and that gain is counted. One that runs out of steps may have up to 50 meV left. The size correction (after Kumagai and Oba) uses a static permittivity of 6.9 to 13.2 by axis.", "The remaining notes are on the crystal's structure and ground state.", "Dy is calculated as trivalent, with its 4f electrons held in the core, so their moment and levels are left out. Its PAW file is pslibrary's, regenerated with an added f projector that was set by agreement with VASP.", "The gap in r²SCAN+rVV10 is usually too narrow, but the 4f levels that are left out, above all Pr's and Tb's, can really lie inside a wide gap, and make the real one narrower still."], "caution": "Some of these results are doubtful; see the notes after them.", "values": {"host_band_gap_eV": 3.22, "stable_charges": [3, 2, 1, 0, -1], "transition_levels": [{"charges": "+3/+2", "above_valence_band_eV": 0.41, "below_conduction_band_eV": 2.8}, {"charges": "+2/+1", "above_valence_band_eV": 0.56, "below_conduction_band_eV": 2.66}, {"charges": "+1/0", "above_valence_band_eV": 0.65, "below_conduction_band_eV": 2.56}, {"charges": "0/-1", "above_valence_band_eV": 1.28, "below_conduction_band_eV": 1.93}], "formation_energy_with_fermi_level_at_valence_band_top_eV": {"+3": 0.0, "+2": 0.41, "+1": 0.98, "0": 1.63, "-1": 2.92}, "formation_energy_with_fermi_level_in_mid_gap_eV": 1.31, "growth_for_these_energies": {"favours_the_defect": "most", "chemical_potentials_from_elements_at_0_K_eV": {"P": -0.46, "S": -2.4}, "in_equilibrium_with": ["solid K₂S from the Materials Project", "solid DyP from the Materials Project", "solid K₂P₃ from the Materials Project"]}, "unpaired_electrons": {"+3": 0, "+2": 1, "+1": null, "0": 1, "-1": 0}, "capture_of_a_carrier": {"charge_before": 0, "captures": "electron", "zero_phonon_line_eV": 1.93, "relaxation_energy_eV": 0.52, "mean_phonon_energy_meV": 24, "huang_rhys_factor": 21.5, "classical_barrier_to_nonradiative_capture_eV": 0.96, "emission_peak_if_radiative_eV": 1.41, "emission_width_at_300_K_eV": 0.4}}, "structure": {"cell": {"a": 4.016, "c": 21.791}, "sites": [["K", "3a", 0, 0, 0], ["Dy", "3b", 0, 0, 0.5], ["S", "6c", 0, 0, 0.2347]], "relaxed_in": "r²SCAN+rVV10", "starting_structure": "a measured one from the Crystallography Open Database"}, "ground_state": {"method": "r²SCAN+rVV10", "program": "our DFT code", "energy_above_hull_meV_per_atom": 0, "magnetic_order_without_4f_moments": "none"}, "notes_on_the_results": {"notes": ["Aligned by the mean electrostatic potential, HSE06's valence-band top lies 0.36 eV below r²SCAN+rVV10's, and its conduction-band bottom 0.22 eV above r²SCAN+rVV10's, whose gap is 2.64 eV with the supercell's settings. The 4f electrons of Dy are held in the core, so any band edge, level or trapping that they would bring is left out. Unless it is said below, a deep level stays put while those edges move, so its depth changes by that edge's shift.", "At a charge of −1, it has 3 Dy at 2.71 Å and 3 K at 3.14 Å, where S had 3 Dy at 2.75 Å and 3 K at 3.16 Å. At a charge of 0, with one unpaired electron and 54% of the atoms' spin on one P, it has 3 Dy at 2.78 to 2.81 Å and 3 K at 3.18 to 3.21 Å, where S had 3 Dy at 2.75 Å and 3 K at 3.16 Å. At a charge of +1, it has 1 S at 2.28 Å, 3 Dy at 2.71 to 2.92 Å and 1 K at 3.25 Å, where S had 3 Dy at 2.75 Å and 3 K at 3.16 Å (of which 2 K are now 3.63 Å away), and lies 0.6 Å off the site, and one S atom has moved 0.8 Å towards the defect's site. At a charge of +2, with one unpaired electron and 52% of the atoms' spin on one P, it has 1 S at 2.17 Å, 2 Dy at 2.71 Å and 1 K at 3.35 Å, where S had 3 Dy at 2.75 Å and 3 K at 3.16 Å (of which 2 K are now 3.90 Å away and 1 Dy is now 3.15 Å away), and lies 0.9 Å off the site, and one S atom has moved 0.7 Å towards the defect's site. At a charge of +3, it has 2 S at 2.19 Å and 3 Dy at 2.58 to 2.93 Å, where S had 3 Dy at 2.75 Å and 3 K at 3.16 Å (of which 3 K are now 4.09 to 4.54 Å away), and lies 1.4 Å off the site, and one Dy atom has moved 0.8 Å away from the defect's site.", "At a charge of 0 the defect can capture an electron from the conduction-band bottom, which frees 1.93 eV. The atoms then move, by 2.8 amu^½ Å in mass-weighted distance, and give 0.52 eV to phonons, so the emission peaks at 1.41 eV. Of that relaxation, 0.22 eV is the correction for the cell's size, mostly for the ions' polarisation beyond it. The motion and its forces are only those within the cell. By the forces that set off that motion, the phonons' mean energy is 24 meV, and so the Huang–Rhys factor is 21. That makes the band 0.26 eV wide at half its height in the cold, and 0.40 eV at 300 K. The two states' parabolas cross 0.96 eV up, which is the classical barrier to capture without light. Any error in HSE06's gap passes into these energies. Stiff modes rule the phonons' mean energy, so the Huang–Rhys factor is a lower bound. In our tests in GaN, this method's emission peaks were 0.15 to 0.9 eV too low.", "The spin isn't settled, since with two unpaired electrons the charge of +1 lies only about 0.02 eV higher than with none.", "With the Fermi level less than 0.30 eV below the conduction-band bottom its energy is below zero, so it would form until it had pushed the Fermi level back.", "The charges +2 and +1 are stable by 0.07 eV at most, which is within this method's error, so they may not all be stable. Each charge's spin was chosen at a k-point that splits degenerate levels, and in PBEsol unless another came close there, so a higher one may be the true one. Only the nearest neighbours are listed, so longer bonds may be left out. HSE06 often makes so wide a gap too narrow, by a few tenths of an eV or, in the widest, by over 2 eV, so levels may lie further from one edge or both than is given, and one just inside the true gap may be missed. The edges' error also passes into the formation energies of charged states, and of those with a shallow or localised carrier.", "The remaining notes are on the crystal's structure and ground state.", "Learned potentials relaxed some other structures of this formula and put them higher, and DFT didn't calculate them, so one may still be lower."]}, "run_times": {"this_property": ["Our DFT code, r²SCAN single point, 2 runs (4 atoms): 6 s (108 k-points) and 8 s (400 k-points) on 4 vCPUs (AMD EPYC).", "Our DFT code, r²SCAN single point with band energies, 3 runs (4 atoms): from 6 s (108 k-points, bands at 8 k-points) to 8 s (108 k-points, bands at 68 k-points) on 4 vCPUs (AMD EPYC), summing to 20 s.", "Our DFT code, HSE06 single point (4 atoms, 108 k-points): 11 s on 16 vCPUs (AMD EPYC).", "Our DFT code, r²SCAN DFPT Γ-point phonons, permittivity and Born charges with their ground state (4 atoms, 108 k-points, 256-point k-mesh for the field's response in a reduced basis, 400-point k-mesh for the sum of the electric susceptibility): 2.8 min on 4 vCPUs (AMD EPYC).", "pydefect, finite-size charge corrections, 22 runs: 2 to 3 s each on 4 vCPUs (AMD EPYC), summing to 48 s.", "Its runs, timed or not, include those on the perfect crystal, and any on an element, but not those behind its hull of competing phases."]}}